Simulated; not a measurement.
{"formula": "NiPO4", "space_group": "Pna2_1", "property": "effective masses", "method": {"name": "r²SCAN+U without spin–orbit coupling or phonons, as the bare bands' conductivity masses, averaged over each edge's carriers at 300 K", "program": "The DFT code and BoltzTraP2 26.3.1"}, "notes": ["A carrier's mass is the harmonic mean over directions.", "The distance to the next band is the least at one k-point, among the states within 0.1 eV of the edge.", "The masses are averaged over magnetic domains.", "The moments are held in their order, which a real crystal may have lost at 300 K. Another order, even of nearly the same energy, can halve or double a heavy mass.", "Values are capped at 50 mₑ. A heavier mass is only rough, and the interpolation's noise can make it far too light.", "These masses can depend strongly on the U, and with the same U two codes differed by a quarter in one of our tests. Real carriers in such a crystal may hop as small polarons, which are left out.", "The remaining notes are on the crystal's structure and ground state.", "In our tests on oxides, the gap in r²SCAN with a U missed measured ones by 0.5 eV on average, and was about as often too wide as too narrow.", "r²SCAN+U can choose the wrong magnetic order, or give one to a crystal that really has none."], "caution": "Some of these results are doubtful; see the notes after them.", "values": {"electron_mass_mₑ": 30, "electron_masses_by_direction_mₑ": {"along c": 16, "along b": 39, "along a": "over 50"}, "electron_density_of_states_mass_mₑ": 13, "effective_density_of_conduction_states_at_300_K_per_cm3": 1.1e+21, "distance_to_the_next_conduction_band_of_its_spin_eV": 0.0, "hole_mass_mₑ": 12, "hole_masses_by_direction_mₑ": {"along c": 8.8, "along b": 12, "along a": 17}, "hole_density_of_states_mass_mₑ": 8.5, "effective_density_of_valence_states_at_300_K_per_cm3": 6.2e+20, "distance_to_the_next_valence_band_of_its_spin_eV": 0.0}, "structure": {"cell": {"a": 9.987, "b": 4.915, "c": 6.872}, "sites": [["Ni", "4a", 0.1558, 0.1768, 0], ["P", "4a", 0.093, 0.6738, 0.2532], ["O", "4a", 0.0557, 0.2582, 0.7855], ["O", "4a", 0.1112, 0.3661, 0.2219], ["O", "4a", 0.1426, 0.8158, 0.0676], ["O", "4a", 0.17, 0.7624, 0.4368]], "relaxed_in": "r²SCAN+U (U = 2.4 eV on Ni)", "starting_structure": "a calculated one from the Alexandria database"}, "ground_state": {"method": "r²SCAN+U", "program": "dft", "energy_above_hull_meV_per_atom": 197, "magnetic_order": "antiferromagnetic"}, "notes_on_the_results": {"notes": ["Electrons: 15.7 mₑ along c, 38.6 along b and 88 along a, with a harmonic mean of 29.7. Their density-of-states mass, with all bands and valleys, is 12.5 mₑ. At the edge's own wavevector, the next band of its spin lies 0.08 eV higher. Among the states within 0.1 eV of the edge, that vertical distance falls to zero.", "The gap of these bands, 1.66 eV, is well under HSE06's, 3.01, but HSE06 can overstate the gaps of such compounds, so either may be the nearer.", "The magnetic cell is twice as large as the crystal's primitive cell. That folds the bands, so the next band can be the same one, brought from another wavevector.", "The remaining notes are on the crystal's structure and ground state.", "Another structure of this formula, one from the Materials Project in space group P2_1/m, lies 73 meV per atom below the crystal."], "on_the_method": {"known_error": "We have no test on magnets or on bands as narrow as its electrons' and holes', whose masses depend strongly on the functional and the U, and whose real carriers often hop as small polarons."}}, "run_times": {"this_property": ["r²SCAN+U single point with band energies, 7 runs (48 atoms, 60 k-points, spin-polarised): from 58 s (bands at 26 k-points) to 13 min (bands at 160 k-points) on 16 vCPUs, summing to 40 min.", "BoltzTraP2, band interpolation and Boltzmann transport (48 atoms, 46 bands, 194 irreducible k-points): 10 s on 4 vCPUs (AMD EPYC).", "Together these used 11 vCPU-hours."]}}